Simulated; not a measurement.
{"formula": "GeS", "space_group": "P4/nmm", "property": "surface energy and band edges", "of": {"face": "(1 0 3)", "termination": "S, with Ge at 0.84 Å and S at 1.68 Å beneath it as cut"}, "method": {"name": "r²SCAN+rVV10 on a slab, with HSE06 for the band edges that are marked so", "program": "dft", "known_error": "In our tests on ten faces, ionisation energies were on average 0.4 eV off in HSE06 and 0.8 in r²SCAN, and up to 1.1 and 1.7 too low (MgO), and seven faces' affinities 0.3 and 0.4 eV off on average, and up to 0.9 and 1.2; the surface energy is untested."}, "notes": ["The band edges are the crystal's own, and leave out the face's states in the gap.", "Layers, chains or molecules can stay where the learned potential left them, with forces under the limit, so the outer atoms' moves are unsure.", "The cut isn't flat, but goes round some atoms.", "The cut breaks 8.1 Ge–S (2.71 Å) bonds per nm², for the two new faces together.", "The slab is bare and stoichiometric. A learned potential (PET-OMat) chose its cut and starting positions, from which r²SCAN+rVV10 relaxed it, with its middle held. A reconstruction may have been missed."], "caution": "Some of these results are doubtful; see the notes after them.", "values": {"surface_energy_J_per_m2": null, "ionisation_energy_eV": 4.57, "electron_affinity_eV": 3.72, "ionisation_energy_hse06_eV": 4.69, "electron_affinity_hse06_eV": 3.54, "gap_at_face_eV": 0.71, "empty_surface_states_below_conduction_bottom_eV": 0.14, "tensile_surface_stress_averaged_over_directions_N_per_m": 1.1, "outer_atoms_move_out_from_slab_middle_A": {"S": 0.17}}, "measured": ["Measured on GeS (Pnma): electron affinity 4.11 eV (photoemission ionisation energy minus band gap).", "Measured on GeS (orthorhombic (GeS-type, Pnma)): ionisation energy 5.7 eV (photoemission).", "Measured on GeS (orthorhombic layered, Pnma): ionisation energy 5.74 eV (XPS)."], "structure": {"origin_choice": 2, "cell": {"a": 3.836, "c": 5.617}, "sites": [["Ge", "2c", 0.25, 0.25, 0.2139], ["S", "2c", 0.25, 0.25, 0.7858]], "relaxed_in": "r²SCAN+rVV10", "starting_structure": "a guess, made by putting other elements into another crystal's structure, and relaxing or resizing it with learned potentials", "slab": {"atoms": 40, "thickness_A": 16.8, "surface_cell": {"a": 3.84, "b": 12.81, "gamma": 90.0}}}, "ground_state": {"method": "r²SCAN+rVV10", "program": "dft", "energy_above_hull_meV_per_atom": 110, "magnetic_order": "none"}, "notes_on_the_results": {"notes": ["Relaxed in a learned potential, the crystal would itself distort in this face's cell. That may have lowered the surface energy by up to 0.04 J/m², so it isn't given as a value. The slab's free planes may have distorted too, so its other values are less sure.", "The surface stress isn't converged with thickness: a thinner slab gives 0.6 N/m.", "The remaining notes are on the crystal's structure and ground state.", "Another structure of this formula, a measured one (COD 2107064) in space group Pnma, lies 90 meV per atom below the crystal.", "At its size, the gap in r²SCAN+rVV10 is typically 20 to 40% too narrow, by our tests, and can be under half the real one."]}, "run_times": {"this_property": ["The learned potential PET-OMat, first guess at the structure, which DFT may not use (4 atoms): 15 s on 4 vCPUs (AMD EPYC).", "The learned potential PET-OMat, screening and relaxations of candidate slabs, 4 runs (at most 128 atoms): from 26 s (1 face) to 94 s (12 faces) on 16 vCPUs (AMD EPYC), summing to 3.0 min.", "r²SCAN+rVV10 relaxation in a fixed cell, 12 runs (cell with vacuum): from 12 s (16 atoms, 24 k-points, 6 steps) to 45 s (48 atoms, 12 k-points, 7 steps) on 16 vCPUs (AMD EPYC), summing to 5.7 min.", "r²SCAN+rVV10 single point, 14 runs (cell with vacuum): from 9 s (16 atoms, 40 k-points) to 32 s (48 atoms, 20 k-points) on 16 vCPUs (AMD EPYC), summing to 3.8 min.", "r²SCAN+rVV10 single point, 8 runs: from 6 s (4 atoms, 360 k-points) to 30 s (32 atoms, 9 k-points, cell with vacuum) on 4 vCPUs (AMD EPYC), summing to 1.7 min.", "r²SCAN+rVV10 single point with band energies, 6 runs (cell with vacuum): from 17 s (24 atoms, 40 k-points, bands at 33 k-points) to 96 s (48 atoms, 20 k-points, bands at 22 k-points) on 16 vCPUs, summing to 4.2 min.", "r²SCAN+rVV10 single point with band energies, 2 runs (4 atoms, bands at 1 k-point): 5 s (245 k-points) and 5 s (216 k-points) on 4 vCPUs (AMD EPYC).", "HSE06 single point with band energies (4 atoms, 245 k-points, bands at 5 k-points): 11 s on 16 vCPUs (AMD EPYC).", "HSE06 single point, 6 runs (cell with vacuum): from 29 s (16 atoms, 15 k-points) to 84 s (28 atoms, 10 k-points) on 16 vCPUs (AMD EPYC), summing to 5.3 min.", "Together these used 6.1 vCPU-hours.", "These runs were for 6 cuts of its faces together."]}}